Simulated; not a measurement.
{"formula": "Mg4Ag3", "space_group": "I4/mmm", "property": "surface energy and work function", "of": {"face": "(1 0 1)", "terminations": ["Ag, with Ag at 0.46 Å and Mg at 0.97 Å beneath it as cut", "Ag, with Mg at 0.51 Å beneath it as cut"]}, "method": {"name": "r²SCAN on a slab", "program": "dft", "known_error": "In our r²SCAN tests, work functions were 0.2 eV too low on average and up to 0.7 (37 faces of 16 crystals), and five elements' mean surface energies within 21% of measurement; compounds' are untested."}, "notes": ["The surface stress is rough: in our test on one face of a metal, it went from 0.8 to 1.9 N/m with the mesh and the thickness.", "The slab's two sides differ, so its energy and stress are their means, and any pair of numbers is in the order of the terminations.", "The slab is bare and stoichiometric. A learned potential (PET-OMat) chose its cut and starting positions, from which r²SCAN relaxed it, with its middle held. A reconstruction may have been missed, and no other thickness was tried."], "values": {"mean_surface_energy_J_per_m2": 1.07, "work_function_eV": [3.89, 3.67], "mean_tensile_surface_stress_averaged_over_directions_N_per_m": 1.0, "outer_atoms_move_out_from_slab_middle_A": [{"Ag": -0.18}, {"Ag": -0.17}]}, "structure": {"cell": {"a": 3.342, "c": 23.336}, "sites": [["Mg", "4e", 0, 0, 0.2935], ["Mg", "4e", 0, 0, 0.4307], ["Ag", "2a", 0, 0, 0], ["Ag", "4e", 0, 0, 0.1399]], "relaxed_in": "r²SCAN", "starting_structure": "a calculated one from the Alexandria database", "slab": {"atoms": 28, "thickness_A": 13.2, "surface_cell": {"a": 3.34, "b": 11.9, "gamma": 98.1}}}, "ground_state": {"method": "r²SCAN", "program": "dft", "energy_above_hull_meV_per_atom": 2, "magnetic_order": "none"}, "notes_on_the_results": {"notes": ["The cut breaks 30.5 Mg–Ag (2.83 to 2.88 Å), 15.2 Mg–Mg (3.11 to 3.34 Å) and 7.6 Ag–Ag (3.27 to 3.34 Å) bonds per nm², for the two new faces together.", "Another cut of this face gives 1.07 J/m², as the mean of its two sides.", "Another cut of this face gives 1.07 J/m²."]}, "run_times": {"this_property": ["The learned potential PET-OMat, first guess at the structure, which DFT may not use (7 atoms): 7 s on 4 vCPUs (Intel Xeon).", "The learned potential PET-OMat, screening and relaxations of candidate slabs, 3 runs (at most 112 atoms): from 39 s (1 face) to 2.4 min (14 faces) on 16 vCPUs (Intel Xeon), summing to 3.7 min.", "r²SCAN relaxation in a fixed cell (7 atoms, 121 k-points, cell with vacuum, 4 steps): 12 s on 4 vCPUs (Intel Xeon).", "r²SCAN relaxation in a fixed cell, 5 runs (cell with vacuum, 4 steps): from 28 s (28 atoms, 33 k-points) to 1.8 min (28 atoms, 44 k-points) on 16 vCPUs, summing to 4.7 min.", "r²SCAN single point, 4 runs (7 atoms): from 24 s (289 k-points, cell with vacuum) to 2.0 min (1,870 k-points) on 4 vCPUs (Intel Xeon), summing to 5.0 min.", "r²SCAN single point, 7 runs: from 19 s (14 atoms, 1,020 k-points) to 2.1 min (28 atoms, 85 k-points, cell with vacuum) on 16 vCPUs, summing to 5.8 min.", "Together these used 4.1 vCPU-hours.", "These runs were for 6 cuts of its faces together."]}}